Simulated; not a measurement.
{"film": "amorphous Ga–Zn oxide (Ga:Zn = 5:1)", "defect": "one H in an oxygen vacancy", "method": "Plane-wave PAW DFT in VASP 6.6.1, with the potentials In_d, Ga_d_GW, Zn, O and H, at 450 eV, in a periodic amorphous cell of about 72 metal atoms, made self-consistent at the one k-point (¼, ¼, ¼). Each run begins with a rough one in PBEsol, which in a charged cell gives a BRMIX warning, as it starts from neutral atoms. Every run is a single point at a structure that r²SCAN relaxed in our DFT code, in a cell that a learned potential had quenched. A defect's structure is a minimum from a search about one site. It needn't be the lowest there, nor its charge the stable one. The cell has one defect for about 100 O, and a uniform background cancels any charge. Its O are matched to the perfect film's by the least movement, which also names any vacant site, and a distance from the defect is from the nearest of that site and its H. r²SCAN and LAK are meta-GGAs, and HSE06 is a screened hybrid. A hyperfine coupling, as ESR or ENDOR sees it, is between the cell's one unpaired electron and a nucleus, with the atoms at rest, scalar relativity and no spin–orbit coupling. It has an isotropic (Fermi contact) part and a dipolar one, and its principal values include both. The core's polarisation is included for O, and left out for the metals. The nuclear g-factors are 5.586 for ¹H, −0.758 for ¹⁷O, 1.231 for ¹¹⁵In, 1.344 for ⁶⁹Ga and 0.350 for ⁶⁷Zn, from PySCF's table. An atom's spin is that within its own sphere, so the atoms' spins add up to less than one, and H's small sphere holds only about 37% of a neutral H atom's. The spread is the share of the atoms over which the spin lies, by the participation ratio of their spins' sizes. The pattern's standard deviation is that in field of all the ESR lines together, resolved splittings included, from the couplings of all the cell's In, Ga and H, taken as those isotopes, over all directions, at a g of 2 and in a much greater field. It isn't one line's width, and where one nucleus gives most of it, ESR may see separate lines. In, Ga and Zn count as bonded to O within 2.65, 2.35 and 2.5 Å, and to H within 2.45, 2.2 and 2.25, and H to O within 1.3.", "film's_making": "The film is modelled by 8 cubic, periodic and stoichiometric cells of 174 atoms, with no surface and no hydrogen of their own. A learned potential cooled each from a melt, at 10 K/ps from 1,900 to 700 K, at no pressure. r²SCAN relaxed the cells to zero pressure, though a cube keeps a shear stress of about 1 GPa, and aged them: it put a vacancy (neutral, and +2) or a proton at each O, or a hydride beside each metal atom, relaxed, undid that and relaxed again, and kept any form that was over 0.04 eV lower with no O–O or metal–metal bond. A wider search can still find lower ones. A sputtered or ALD film isn't made so, and its structure may differ.", "known_errors": "Such a form is almost never the stable one, and many sites have none. Of about 2,100, 99% lay over the mean of the two neighbouring charges in HSE06, and a neutral H atom by 1.7 to 3.2 eV. In eight small radicals in r²SCAN, each element's largest principal values were on average within 3% of those of PySCF with all electrons. In another, whose spin lies in a p orbital of O, r²SCAN's isotropic part there was 50% too large, and HSE06's 4%. At a Zn with spin in its d shell, the core's term that is left out can exceed the isotropic coupling. In six defects' cells in r²SCAN, four k-points moved the largest isotropic coupling by at most 3%, though in three the gap closed, so a larger cell, which wasn't tried, might not hold the electron so. LAK's and HSE06's values are at r²SCAN's structure, and would differ at their own. No second code has repeated a film.", "lab_check": "Against the largest principal values at ten nuclei, of interstitial Zn in ZnSe, H in CaF₂, muonium in MgO and the radicals ZnH, GaO and InO, HSE06's median miss was 5%, with eight within 30%, which passes our bars of 15% and three quarters. r²SCAN's was 5%, and LAK's 6%. But the only Ga and In among them, in GaO and InO, were 46 and 68% too small in HSE06, 30 and 44% in r²SCAN, and 10 and 12% in LAK. We found no measured coupling of a vacancy, or in a film.", "series": "Hyperfine couplings: single H atoms in oxygen vacancies in amorphous Ga–Zn oxide (Ga:Zn = 5:1)", "cell": {"name": "cell 3, site 92", "atoms_with_no_defect": "Ga60 Zn12 O102", "side_Å": 12.83, "film's_density_g/cm³": 5.2}, "charge": "0", "hydrogen_is": "H on metal", "metals_about_the_vacant_site_in_the_perfect_film": "Ga3", "atoms_within_4_Å_of_the_defect_or_described_below,_by_their_numbers_in_this_cell,_xyz_in_Å": "the vacant site: -0.21 0.55 -0.18; H 173: 0.00 0.00 0.00; Ga 48: 1.19 -0.87 0.68; Ga 40: -1.80 0.65 0.38; Ga 33: -0.47 2.12 -1.81; O 159: 1.18 2.57 -0.91; O 92: 0.99 -0.28 2.50; O 73: -0.85 0.61 -2.82; O 115: -1.88 -0.50 1.90; O 83: -2.82 -0.24 -0.97; O 134: 2.87 -0.44 0.05; O 163: 1.09 -2.66 0.40; O 112: 1.72 0.40 -2.60; Zn 68: 2.73 1.31 -1.07; O 135: -3.06 1.85 1.01; Ga 14: -0.60 -0.75 3.27; O 89: -0.12 -2.38 -2.50; O 129: -1.94 3.27 -1.62; Ga 34: -2.56 0.17 -2.80; Ga 52: 1.11 -1.22 -3.22; Zn 62: 0.76 -3.69 -1.22; Ga 45: -3.80 -1.78 -0.81", "electrons": "one more than O²⁻, OH⁻, H⁻ and H₂ need", "spin's_spread": {"r²SCAN": 0.037, "LAK": 0.037, "HSE06": 0.034}, "atom_with_the_most_spin_in_its_sphere": {"r²SCAN": "Ga 40", "LAK": "Ga 40", "HSE06": "Ga 40"}, "nuclei,_which_are_any_H_and_the_atoms_with_the_most_spin_or_contact_density": [{"nucleus": "¹H of atom 173", "neighbours_(and_how_many_O_each_metal_has)": "Ga at 1.62 Å (3 O), Ga at 1.95 Å (3 O); nearest O at 2.70 and 2.72 Å", "spin_in_s,_p_and_d": {"r²SCAN": "0.010 0.005 0.000", "LAK": "0.006 0.005 0.000", "HSE06": "0.009 0.005 0.000"}, "isotropic_coupling_MHz": {"r²SCAN": 40.4, "LAK": 22.5, "HSE06": 34.2}, "principal_values_MHz": {"r²SCAN": [28.3, 28.8, 64.1], "LAK": [9.8, 10.3, 47.3], "HSE06": [21.5, 22.1, 59.1]}}, {"nucleus": "⁶⁹Ga of atom 40", "neighbours": "O at 1.86, 1.91 and 1.91 Å; H at 1.95 Å; nearest metal Ga at 2.96 Å", "from_the_defect_Å": 1.69, "in_the_perfect_film": "O at 1.82, 1.82, 1.86 and 1.88 Å; nearest metal Ga at 3.13 Å", "moved_from_there_Å": 0.23, "spin_in_s,_p_and_d": {"r²SCAN": "0.137 0.095 0.004", "LAK": "0.140 0.095 0.002", "HSE06": "0.144 0.097 0.006"}, "isotropic_coupling_MHz": {"r²SCAN": 2727, "LAK": 2801, "HSE06": 2810}, "principal_values_MHz": {"r²SCAN": [2667, 2669, 2844], "LAK": [2736, 2739, 2927], "HSE06": [2747, 2749, 2932]}}, {"nucleus": "⁶⁹Ga of atom 48", "neighbours": "O at 1.82, 1.84 and 1.91 Å; H at 1.62 Å; nearest metal Zn at 3.03 Å", "from_the_defect_Å": 1.62, "in_the_perfect_film": "O at 1.83, 1.84, 1.90 and 1.90 Å; nearest metal Zn at 3.16 Å", "moved_from_there_Å": 0.29, "spin_in_s,_p_and_d": {"r²SCAN": "0.041 0.044 0.005", "LAK": "0.042 0.045 0.004", "HSE06": "0.041 0.045 0.005"}, "isotropic_coupling_MHz": {"r²SCAN": 804, "LAK": 802, "HSE06": 786}, "principal_values_MHz": {"r²SCAN": [774, 775, 862], "LAK": [772, 773, 861], "HSE06": [756, 757, 845]}}, {"nucleus": "¹⁷O of atom 135", "neighbours_(and_how_many_O_each_metal_has)": "Ga at 1.84 Å (4 O), Ga at 1.86 Å (3 O), Zn at 1.94 Å (4 O)", "from_the_defect_Å": 3.36, "in_the_perfect_film": "Ga at 1.82 Å (4 O), Ga at 1.85 Å (4 O), Zn at 1.94 Å (4 O)", "moved_from_there_Å": 0.1, "spin_in_s,_p_and_d": {"r²SCAN": "0.008 0.050 0.000", "LAK": "0.008 0.054 0.000", "HSE06": "0.008 0.048 0.000"}, "isotropic_coupling_MHz": {"r²SCAN": -73.2, "LAK": -74.0, "HSE06": -72.2}, "principal_values_MHz": {"r²SCAN": [-62.9, -63.1, -93.5], "LAK": [-63.7, -63.9, -94.3], "HSE06": [-62.0, -62.5, -92.2]}}, {"nucleus": "⁶⁹Ga of atom 33", "neighbours": "O at 1.85, 1.87, 1.93 and 1.96 Å; nearest metal Ga at 2.85 Å", "from_the_defect_Å": 2.28, "in_the_perfect_film": "O at 1.97, 1.97, 1.99, 2.01, 2.06 and 2.20 Å; nearest metal Ga at 2.77 Å", "moved_from_there_Å": 0.49, "spin_in_s,_p_and_d": {"r²SCAN": "0.015 0.023 0.012", "LAK": "0.014 0.021 0.012", "HSE06": "0.015 0.024 0.013"}, "isotropic_coupling_MHz": {"r²SCAN": 295, "LAK": 274, "HSE06": 277}, "principal_values_MHz": {"r²SCAN": [273, 274, 337], "LAK": [250, 252, 321], "HSE06": [254, 255, 320]}}, {"nucleus": "¹⁷O of atom 73", "neighbours_(and_how_many_O_each_metal_has)": "Ga at 1.77 Å (4 O), Ga at 1.85 Å (4 O)", "from_the_defect_Å": 2.72, "in_the_perfect_film": "Ga at 1.78 Å (4 O), Ga at 1.99 Å (6 O), Ga at 2.09 Å (5 O)", "moved_from_there_Å": 0.31, "spin_in_s,_p_and_d": {"r²SCAN": "0.003 0.040 0.000", "LAK": "0.003 0.039 0.000", "HSE06": "0.003 0.039 0.000"}, "isotropic_coupling_MHz": {"r²SCAN": -22.2, "LAK": -23.7, "HSE06": -20.1}, "principal_values_MHz": {"r²SCAN": [-13.8, -13.9, -38.8], "LAK": [-15.9, -16.2, -39.1], "HSE06": [-12.0, -12.0, -36.3]}}, {"nucleus": "⁶⁹Ga of atom 45", "neighbours": "O at 1.82, 1.83, 1.87 and 1.87 Å; nearest metal Ga at 3.05 Å", "from_the_defect_Å": 4.28, "in_the_perfect_film": "O at 1.83, 1.85, 1.86 and 1.86 Å; nearest metal Ga at 3.07 Å", "moved_from_there_Å": 0.06, "spin_in_s,_p_and_d": {"r²SCAN": "0.004 0.003 0.001", "LAK": "0.004 0.003 0.001", "HSE06": "0.004 0.003 0.001"}, "isotropic_coupling_MHz": {"r²SCAN": 90.9, "LAK": 82.0, "HSE06": 77.9}, "principal_values_MHz": {"r²SCAN": [88.3, 88.3, 96.0], "LAK": [79.3, 79.4, 87.4], "HSE06": [75.3, 75.3, 83.2]}}], "ESR_pattern's_standard_deviation_mT": {"whole": {"r²SCAN": 114.4, "LAK": 117.1, "HSE06": 117.2}, "without_the_nucleus_that_adds_most": {"r²SCAN": 34.7, "LAK": 34.3, "HSE06": 33.7}}, "run_times": ["r²SCAN single point with spin, and hyperfine couplings, in VASP (174 atoms): 1,403 s on 16 vCPUs (Intel Xeon).", "LAK single point with spin, and hyperfine couplings, in VASP (174 atoms): 2,916 s on 16 vCPUs (AMD EPYC).", "HSE06 single point with spin, and hyperfine couplings, in VASP (174 atoms): 2,843 s on 32 vCPUs (Intel Xeon)."]}